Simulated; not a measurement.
{"formula": "AgMn(PO4)2", "space_group": "P-1", "property": "band gap", "method": {"name": "HSE06, without phonons or spin–orbit coupling", "program": "dft", "known_error": "In our tests on 44 magnetic insulators of 3d metals, HSE06 missed the measured gap, mostly an edge of absorption, by 0.7 eV on average, and was usually too wide."}, "notes": ["The least direct gap is taken within one spin.", "HSE06's band edges were sought on its k-mesh, at points where the ground state's bands lie at or near their edges, and where its own levels pointed to a narrower gap. So a place that symmetry doesn't fix is usually taken from those bands, and is only rough.", "HSE06 can hold up moments and open a false gap in a compound that is really a metal, as many with one d electron or a mixed valence are.", "Coordinates of k are in the reciprocal axes of the conventional cell.", "The remaining notes are on the crystal's structure and ground state.", "r²SCAN+U can choose the wrong magnetic order, or give one to a crystal that really has none."], "caution": "The crystal's structure or ground state is in some doubt; see the notes after the results.", "values": {"band_gap_eV": 0.88, "gap_type": "indirect", "valence_top_at": "near k = (0.37, 0.54, −0.04)", "conduction_bottom_at": "zone-boundary point k = (0.5, 0.5, 0)", "least_direct_gap_eV": 0.93, "least_direct_gap_at": "near k = (0.43, 0.54, 0.02)", "sizes_of_the_largest_moments_within_atomic_spheres_μB": {"Mn": 2.59, "Ag": 0.38, "O": 0.12}}, "structure": {"cell": {"a": 4.697, "b": 4.725, "c": 7.883, "alpha": 83.02, "beta": 83.57, "gamma": 60.62}, "sites": [["Ag", "1a", 0, 0, 0], ["Mn", "1h", 0.5, 0.5, 0.5], ["P", "2i", 0.1895, 0.1958, 0.2987], ["O", "2i", 0.1413, 0.5251, 0.6412], ["O", "2i", 0.2166, 0.8607, 0.3577], ["O", "2i", 0.2184, 0.2202, 0.1018], ["O", "2i", 0.4762, 0.2229, 0.3563]], "relaxed_in": "r²SCAN+U (U = 1.7 eV on Mn)", "starting_structure": "a calculated one from the Alexandria database"}, "ground_state": {"method": "r²SCAN+U", "program": "dft", "energy_above_hull_meV_per_atom": 72, "band_gap_eV": 0.07, "magnetic_order": "ferrimagnetic"}, "notes_on_the_results": {"notes": ["At their nearest, the two edges' k-points lie 0.24 Å⁻¹ apart.", "Both edges belong to the majority spin.", "The remaining notes are on the crystal's structure and ground state.", "The crystal's relaxation moved far from the starting structure.", "The crystal's relaxation began in space group R-3 with 12 atoms in the primitive cell, and didn't keep that symmetry."]}, "run_times": {"this_property": ["HSE06 single point with band energies, 4 runs (12 atoms, 60 k-points, spin-polarised): from 32 s to 36 s (both of those: bands at 9 k-points) on 16 vCPUs (AMD EPYC), summing to 2.3 min.", "PBEsol+U single point, 6 runs (12 atoms, 18 k-points, spin-polarised): 6 to 10 s each on 4 vCPUs (Intel Xeon), summing to 47 s.", "PBEsol+U search for the lowest filling of the orbitals (12 atoms, 18 k-points, spin-polarised, light settings): 9 s on 4 vCPUs (Intel Xeon).", "Together these used 40 vCPU-minutes."]}}